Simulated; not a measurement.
{"formula": "TiN", "space_group": "Fm-3m", "property": "dilute substitutional solute", "of": {"solute": "Pd"}, "method": {"name": "r²SCAN supercell, relaxed in a fixed cell and corrected for its strain", "program": "dft", "known_error": "In pure non-magnetic metals, plain r²SCAN missed 22 measured heats of solution by 0.13 eV on average and up to 0.5, 32 changes of volume by 0.6 Å³ and up to 3.8, with transition metals' the worst, and 18 bindings with a vacancy by 0.07 eV and up to 0.2, and all three heats at saturation were 0.3 to 0.7 eV too high; no compound was checked."}, "notes": ["One atom of Pd took the place of one of Ti or N in a supercell of 72 atoms that repeats every 9.5 Å, and the atoms were relaxed in the fixed cell. Each of two unlike sites was calculated."], "caution": "Some of these results are doubtful; see the notes after them.", "values": {"replaces": "Ti", "heat_of_solution_from_its_element_eV": 3.26, "chemical_potential_of_the_replaced_atom_for_that_heat_from_its_element_eV": -2.86, "heat_of_solution_at_saturation_eV": 3.31, "change_of_volume_Å3_per_solute_atom": 5.4, "strongest_binding_with_a_neighbouring_vacancy_eV": 2.59, "that_vacancy_is_of": "N"}, "structure": {"cell": {"a": 4.232}, "sites": [["Ti", "4a", 0, 0, 0], ["N", "4b", 0.5, 0.5, 0.5]], "relaxed_in": "r²SCAN", "starting_structure": "a measured one from the Crystallography Open Database"}, "ground_state": {"method": "r²SCAN", "program": "dft", "energy_above_hull_meV_per_atom": 0, "magnetic_order": "none"}, "notes_on_the_results": {"notes": ["Its heat of solution on Ti is 3.26 eV, counted from fcc Pd (space group Fm-3m, ferromagnetic in r²SCAN, unlike the real metal; the moments lower that metal by about 10 meV per Pd atom). That is for the growth of the host that favours the solute most, with a chemical potential, counted from the element at 0 K, of −2.86 eV for Ti, in equilibrium with N₂ gas at 1000 K and 1 bar. The heat would be 3.99 eV on N, in the growth that favours each. So those differences needn't be site preferences. The Pd prefers the site of Ti to that of N by 2.62 eV where the host is grown poorest in Ti, and the site of N to that of Ti by 1.16 eV where it is poorest in N. At saturation the heat on Ti is 3.31 eV, with chemical potentials, counted from the elements at 0 K, of −0.04 eV for Pd and −2.86 eV for Ti, in equilibrium with N₂ gas at 1000 K and 1 bar and solid TiPd₈ (structure by analogy). That heat depends on how stable solid TiPd₈ really is, for which only a predicted structure was used. The higher the heat at saturation, the less dissolves.", "With the Pd on Ti, relaxing moves the nearest atoms: 6 N by 0.11 to 0.25 Å outwards. The Pd ends 0.38 Å off the site, and as nearest neighbours has 6 N at 2.00 to 2.60 Å. By the cell's stress and the host's bulk modulus, each atom of Pd would swell the crystal by 5.4 Å³, or 57% of a mean atom's volume. For the fixed cell's strain, 0.03 eV has been taken off its energy there. The Pd has next to no moment.", "On N the Pd would change the volume by +14.1 Å³, and has 6 Ti at 2.36 Å.", "Its binding energy with a vacancy of N at 2.12 Å is 2.59 eV, so they attract. There the Pd, which is on Ti, moves 1.01 Å towards the empty site, which is 48% of the way. With other neighbours it is 0.21 eV for Ti at 2.99 Å. Each is counted from the solute and the vacancy in cells of their own, with every cell corrected for its strain. With the vacancy of N at 2.12 Å, the Pd has gone 48% of the way to that site, and the pair might part more easily by leaving it there. A lone vacancy takes 0.17 eV on Ti and 2.02 eV on N, in the growth for which the heat of solution is given. The vacancies' order may differ at other chemical potentials. No other form of a vacancy was sought, such as one in which another element's atom has moved in or two neighbours have bonded, and that can be much cheaper. A vacancy of N is rare on its own, as it takes over 0.3 eV more than the cheapest. But at its best place beside the Pd it's cheaper than any lone vacancy, and no other there is over 0.3 eV cheaper still, so its binding counts.", "A vacancy of N at 2.12 Å gains 2.59 eV beside the Pd, and alone takes only 2.02 eV in the growth for which the heat of solution is given. So by these energies the Pd would make its own vacancy, and dissolve more cheaply than the heat of solution says, which is for the lone atom.", "No site between the atoms was calculated. Each cell was relaxed again after the Pd, or a lone vacancy's neighbour, had been pushed 0.3 Å off its place, so that no symmetry could hold it. That lowered the cell's energy by 0.14 eV for the lone Pd on Ti, and the results above are for that form. A lower form may still have been missed. Zero-point motion and the entropy of vibrations are left out."]}, "run_times": {"this_property": ["Choice of a supercell: 6 s on 16 vCPUs (Intel Xeon).", "r²SCAN single point, 4 runs: from 40 s (2 atoms, 7,776 k-points) to 6.5 min (72 atoms, 3×3×3 k-mesh, spin-polarised) on 4 vCPUs (Intel Xeon), summing to 8.7 min.", "r²SCAN single point, 15 runs: from 24 s (71 atoms, 3×3×3 k-mesh, spin-polarised) to 7.6 min (72 atoms, 6×6×6 k-mesh) on 16 vCPUs, summing to 31 min.", "r²SCAN relaxation in a fixed cell, 19 runs (3×3×3 k-mesh): from 18 s (72 atoms, 4 steps) to 5.0 min (71 atoms, 6 steps) on 16 vCPUs, summing to 34 min.", "Together these used 18 vCPU-hours.", "Its runs, timed or not, include those on the perfect crystal, but not any shared ones behind its elements' energies and its competing phases."]}}